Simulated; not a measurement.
{"material": "amorphous Ta₀.₆Zn₀.₄O₁.₆₃N₀.₁₈ on Ge", "family": "amorphous insulators on silicon, germanium and other cubic channels", "design": {"channel": "Ge", "host": "Ta", "guest": "Zn", "share": 0.4, "nitrogen": 0.1}, "what": "one periodic stack of amorphous Ta₀.₆Zn₀.₄O₁.₆₃N₀.₁₈ and Ge(001), with two interfaces", "formula": "Ta28Zn19Ge88N10O90", "method": "A stack is periodic, with two abrupt interfaces on Ge(001), and has no native oxide, interlayer, hydrogen or fixed charge. The insulator has just enough extra anions to take the electrons of the faces' cut bonds. The insulator was melted and quenched between the faces by the learned potential PET-MAD, with every mass set to 25 u, under restraints that keep the channel whole, its back bonds free of anions, the anions apart and the film unpolarised. Then r²SCAN relaxed it for up to about eight steps at one k-point, with the channel's inner planes held, and lined up the two sides by the potentials at their atoms. The insulator's edges are medians over 6 cells of the glass alone, which PET-MAD quenched and r²SCAN relaxed. They are from PBE0 with 1/ε∞ of exact exchange, in one snapshot of PET-MAD's zero-point and 300 K vibrations. The channel's edges are HSE06's at r²SCAN's lattice, with the valence edge raised as spin–orbit coupling raises r²SCAN's. The code is our DFT code, but for the channel's lattice and spin–orbit shift and the glass's ε∞, which are VASP's.", "check_against_measurements": {"summary": "This method failed its check, against internal photoemission from one group on 12 channels and photoemission from seven groups on silicon. Between channels, a change in the insulator's conduction edge over the channel's valence edge was 0.68 eV off (root mean square), where 0.5 was allowed and predicting no change gives 0.70. A change of insulator was 0.69 eV off for electrons, against 0.64, and 0.87 for holes, against 0.92. Without silica, both were about twice as far off as predicting no change. Against internal photoemission, the conduction edges of insulators other than silica lay 0.5 eV too low on silicon, on average, and 0.5 eV too high on germanium. Barriers for holes were 0.7 eV too high on average, and Al₂O₃'s and HfO₂'s on silicon 0.9 to 2.3 eV too high. Nine of the alloy channels weren't compared, SiGe among them. The channel's gap, which the barrier for electrons subtracts, is unchecked, as are the density, the permittivity and the bonds.", "properties": {}}, "caveats": ["The potential feels no long-range field, and it sets where the ions near the interface end up, and so the interface's dipole. Melting eight pairs again in r²SCAN moved their mean barriers by up to 0.7 eV, and the standard errors leave that out.", "A stack has a gap if r²SCAN gives it over 0.3 eV at its one k-point. The others are averaged in, and the mean is unsound if they are the majority.", "By our own rule, a cell is partly crystallised if its cations' strongest Bragg peak is over half a perfect crystal's. Glassy ones have 0.15 to 0.4 of it, and some lie between.", "The hybrid's gaps of these glasses can miss those of real films by about 2 eV either way. Silica's is 9.9 eV against a measured 8.9 (Afanas'ev and Stesmans, 2000)."], "this_stack": {"electron_barrier_ev": 1.599, "hole_barrier_ev": 2.808, "r2scan_gap_at_one_k_point_ev": 0.671}, "mean_of_all_stacks": {"electron_barrier_ev": 1.821, "hole_barrier_ev": 2.585, "percent_with_a_gap": 90.0}, "partly_crystallised": false, "strongest_bragg_peak_of_the_cations": 0.265, "mean_atom_of_the_channel_faces": {"bonds_to_insulator_anions": 2.125, "bonds_to_insulator_cations": 0.0, "bonds_along_the_face": 0.0, "share_with_under_four_bonds": 0.0}, "largest_force_left_ev_angstrom": 0.168, "quench_ps": 15.0, "structure_from_learned_potential": {"lattice_angstrom": [[11.361, 0.0, 0.0], [0.0, 11.361, 0.0], [0.0, 0.0, 32.659]], "sites_fractional": [["Ge", 0.0101, 0.026, 0.4296], ["Ge", 0.2181, 0.2357, 0.4393], ["Ge", 0.931, 0.4805, 0.4468], ["Ge", 0.276, 0.7751, 0.4272], ["Ge", 0.5081, 0.9665, 0.4266], ["Ge", 0.7736, 0.2473, 0.4396], ["Ge", 0.5018, 0.5171, 0.4268], ["Ge", 0.7195, 0.6488, 0.4704], ["Ge", 0.1078, 0.3883, 0.3966], ["Ge", 0.3758, 0.1256, 0.3965], ["Ge", 0.1245, 0.8842, 0.3901], ["Ge", 0.375, 0.6298, 0.3831], ["Ge", 0.6333, 0.3708, 0.3952], ["Ge", 0.8726, 0.1278, 0.3862], ["Ge", 0.6554, 0.8435, 0.3913], ["Ge", 0.8451, 0.6399, 0.4004], ["Ge", 0.0034, 0.2574, 0.3479], ["Ge", 0.2548, 0.0058, 0.3481], ["Ge", 0.9944, 0.7481, 0.352], ["Ge", 0.2429, 0.4938, 0.3485], ["Ge", 0.5009, 0.25, 0.3511], ["Ge", 0.7453, 0.9958, 0.3476], ["Ge", 0.5072, 0.7572, 0.3456], ["Ge", 0.7482, 0.5011, 0.3501], ["Ge", 0.125, 0.125, 0.3044], ["Ge", 0.375, 0.375, 0.3044], ["Ge", 0.125, 0.625, 0.3044], ["Ge", 0.375, 0.875, 0.3044], ["Ge", 0.625, 0.125, 0.3044], ["Ge", 0.875, 0.375, 0.3044], ["Ge", 0.625, 0.625, 0.3044], ["Ge", 0.875, 0.875, 0.3044], ["Ge", 0.0, 0.0, 0.2609], ["Ge", 0.25, 0.25, 0.2609], ["Ge", 0.0, 0.5, 0.2609], ["Ge", 0.25, 0.75, 0.2609], ["Ge", 0.5, 0.0, 0.2609], ["Ge", 0.75, 0.25, 0.2609], ["Ge", 0.5, 0.5, 0.2609], ["Ge", 0.75, 0.75, 0.2609], ["Ge", 0.125, 0.375, 0.2174], ["Ge", 0.375, 0.125, 0.2174], ["Ge", 0.125, 0.875, 0.2174], ["Ge", 0.375, 0.625, 0.2174], ["Ge", 0.625, 0.375, 0.2174], ["Ge", 0.875, 0.125, 0.2174], ["Ge", 0.625, 0.875, 0.2174], ["Ge", 0.875, 0.625, 0.2174], ["Ge", 0.0, 0.25, 0.1739], ["Ge", 0.25, 0.0, 0.1739], ["Ge", 0.0, 0.75, 0.1739], ["Ge", 0.25, 0.5, 0.1739], ["Ge", 0.5, 0.25, 0.1739], ["Ge", 0.75, 0.0, 0.1739], ["Ge", 0.5, 0.75, 0.1739], ["Ge", 0.75, 0.5, 0.1739], ["Ge", 0.125, 0.125, 0.1304], ["Ge", 0.375, 0.375, 0.1304], ["Ge", 0.125, 0.625, 0.1304], ["Ge", 0.375, 0.875, 0.1304], ["Ge", 0.625, 0.125, 0.1304], ["Ge", 0.875, 0.375, 0.1304], ["Ge", 0.625, 0.625, 0.1304], ["Ge", 0.875, 0.875, 0.1304], ["Ge", 0.0037, 0.9994, 0.0894], ["Ge", 0.2531, 0.2493, 0.085], ["Ge", 0.0032, 0.4977, 0.0838], ["Ge", 0.2511, 0.7495, 0.0873], ["Ge", 0.5006, 0.0016, 0.086], ["Ge", 0.752, 0.2518, 0.0857], ["Ge", 0.5056, 0.4943, 0.0875], ["Ge", 0.7572, 0.7457, 0.0895], ["Ge", 0.1359, 0.3777, 0.0391], ["Ge", 0.3841, 0.1283, 0.0395], ["Ge", 0.1289, 0.8795, 0.0459], ["Ge", 0.3839, 0.6265, 0.0479], ["Ge", 0.6309, 0.3764, 0.0405], ["Ge", 0.8887, 0.1295, 0.0471], ["Ge", 0.6415, 0.8797, 0.0495], ["Ge", 0.8753, 0.6282, 0.0425], ["Ge", 0.0324, 0.2206, 0.0012], ["Ge", 0.2403, 0.0101, 0.9991], ["Ge", 0.9769, 0.7852, 0.0047], ["Ge", 0.2847, 0.4959, 0.0005], ["Ge", 0.4915, 0.2725, 0.9943], ["Ge", 0.7755, 0.9938, 0.0064], ["Ge", 0.5313, 0.7394, 0.0111], ["Ge", 0.729, 0.53, 0.998], ["O", 0.1903, 0.1085, 0.7214], ["Zn", 0.4728, 0.1555, 0.7369], ["O", 0.0199, 0.5585, 0.7017], ["Zn", 0.4457, 0.4891, 0.8083], ["O", 0.8301, 0.0963, 0.6212], ["O", 0.8922, 0.6159, 0.5747], ["N", 0.7702, 0.0636, 0.8737], ["O", 0.6111, 0.2459, 0.7289], ["O", 0.4169, 0.8085, 0.7601], ["O", 0.9584, 0.8115, 0.7335], ["O", 0.4436, 0.7193, 0.9106], ["Ta", 0.8823, 0.7347, 0.776], ["Zn", 0.8621, 0.1952, 0.8553], ["O", 0.4477, 0.2378, 0.5561], ["O", 0.0807, 0.3263, 0.7456], ["O", 0.3469, 0.2817, 0.7362], ["O", 0.2267, 0.8806, 0.7117], ["O", 0.8116, 0.392, 0.7242], ["O", 0.0279, 0.4659, 0.9596], ["N", 0.9759, 0.7685, 0.513], ["Ta", 0.2129, 0.468, 0.5815], ["Ta", 0.4025, 0.2286, 0.6128], ["Zn", 0.8677, 0.2064, 0.5799], ["Ta", 0.4366, 0.2896, 0.8926], ["O", 0.958, 0.544, 0.8947], ["O", 0.5744, 0.6439, 0.608], ["O", 0.1609, 0.6419, 0.5607], ["O", 0.9283, 0.0067, 0.8118], ["Zn", 0.471, 0.5267, 0.6305], ["Ta", 0.3847, 0.5603, 0.9038], ["O", 0.7133, 0.0735, 0.9656], ["O", 0.1092, 0.1267, 0.4559], ["Ta", 0.7277, 0.9798, 0.5975], ["O", 0.7972, 0.5114, 0.4832], ["O", 0.3305, 0.4753, 0.5407], ["O", 0.4247, 0.0083, 0.5329], ["Zn", 0.1169, 0.8711, 0.9257], ["Zn", 0.0645, 0.8315, 0.6904], ["Zn", 0.0906, 0.2589, 0.5174], ["Zn", 0.2406, 0.4192, 0.8457], ["O", 0.5677, 0.4178, 0.5195], ["O", 0.2855, 0.6338, 0.7129], ["O", 0.3471, 0.5737, 0.8492], ["O", 0.4759, 0.2209, 0.4792], ["O", 0.1276, 0.1079, 0.9818], ["N", 0.1036, 0.4745, 0.818], ["O", 0.3884, 0.7731, 0.5586], ["Zn", 0.5374, 0.9902, 0.6732], ["Zn", 0.5537, 0.7244, 0.5529], ["Ta", 0.1717, 0.2622, 0.7001], ["Zn", 0.8769, 0.0663, 0.5083], ["O", 0.153, 0.2227, 0.8172], ["Zn", 0.4264, 0.3876, 0.7023], ["O", 0.7614, 0.2786, 0.9131], ["O", 0.788, 0.4764, 0.9523], ["O", 0.467, 0.8448, 0.9785], ["O", 0.0931, 0.9466, 0.8775], ["Ta", 0.019, 0.6017, 0.8424], ["O", 0.8268, 0.9432, 0.5503], ["N", 0.0533, 0.7465, 0.9582], ["Ta", 0.6673, 0.1435, 0.9151], ["Zn", 0.9505, 0.1045, 0.6661], ["O", 0.3463, 0.1542, 0.8792], ["O", 0.1958, 0.9483, 0.7907], ["O", 0.9762, 0.1633, 0.5398], ["O", 0.758, 0.6437, 0.6658], ["O", 0.3, 0.5693, 0.6229], ["N", 0.408, 0.0199, 0.7059], ["O", 0.4862, 0.0878, 0.6227], ["O", 0.8764, 0.2696, 0.7955], ["O", 0.5847, 0.0063, 0.473], ["Ta", 0.8546, 0.5285, 0.697], ["O", 0.0759, 0.9866, 0.6605], ["Ta", 0.4505, 0.045, 0.8481], ["O", 0.9117, 0.9696, 0.4649], ["O", 0.9613, 0.3218, 0.8708], ["O", 0.0486, 0.2455, 0.665], ["O", 0.8258, 0.3652, 0.5666], ["O", 0.2586, 0.3188, 0.5962], ["Ta", 0.9063, 0.3855, 0.9235], ["O", 0.7252, 0.2068, 0.4915], ["O", 0.5345, 0.9939, 0.9122], ["O", 0.298, 0.3897, 0.9009], ["Ta", 0.2422, 0.0054, 0.6703], ["N", 0.7031, 0.7213, 0.521], ["O", 0.066, 0.4106, 0.5557], ["O", 0.2992, 0.911, 0.6255], ["O", 0.5879, 0.9542, 0.8329], ["O", 0.8044, 0.6263, 0.7406], ["O", 0.8778, 0.5906, 0.8134], ["O", 0.0468, 0.5329, 0.4811], ["O", 0.5886, 0.8694, 0.592], ["Ta", 0.1011, 0.6674, 0.5081], ["O", 0.6556, 0.0924, 0.5609], ["O", 0.5114, 0.459, 0.8998], ["O", 0.6209, 0.6372, 0.9832], ["Ta", 0.545, 0.1113, 0.5153], ["Zn", 0.4311, 0.9408, 0.589], ["Ta", 0.0383, 0.324, 0.8009], ["Ta", 0.4202, 0.8813, 0.9232], ["O", 0.4754, 0.3509, 0.6395], ["O", 0.3906, 0.8706, 0.4507], ["O", 0.2699, 0.9377, 0.9492], ["O", 0.5675, 0.6199, 0.4615], ["O", 0.2392, 0.4156, 0.6826], ["N", 0.2632, 0.5745, 0.9519], ["N", 0.0239, 0.7592, 0.815], ["O", 0.7974, 0.8099, 0.6072], ["Zn", 0.2621, 0.7455, 0.6024], ["Ta", 0.8428, 0.7685, 0.5485], ["O", 0.3929, 0.392, 0.9857], ["O", 0.3959, 0.3432, 0.8279], ["O", 0.9053, 0.3268, 0.458], ["O", 0.7153, 0.11, 0.7837], ["O", 0.8766, 0.8926, 0.9845], ["Zn", 0.3126, 0.2244, 0.7932], ["Ta", 0.4205, 0.3651, 0.5072], ["O", 0.8654, 0.4501, 0.6436], ["O", 0.5011, 0.5852, 0.7689], ["O", 0.4921, 0.535, 0.6897], ["O", 0.5411, 0.762, 0.686], ["O", 0.7703, 0.8324, 0.7992], ["O", 0.2285, 0.7407, 0.4795], ["Ta", 0.446, 0.6662, 0.7244], ["Ta", 0.3327, 0.9462, 0.7544], ["Ta", 0.6567, 0.7524, 0.6425], ["O", 0.3604, 0.9151, 0.8682], ["O", 0.846, 0.1393, 0.7106], ["Ta", 0.746, 0.9921, 0.8207], ["O", 0.1432, 0.6622, 0.8825], ["Ta", 0.9347, 0.4703, 0.5921], ["O", 0.5604, 0.1875, 0.8645], ["Ta", 0.1695, 0.5725, 0.6733], ["Zn", 0.7316, 0.3766, 0.5155], ["Zn", 0.3703, 0.8534, 0.5087], ["O", 0.2807, 0.1691, 0.6526], ["Ta", 0.0645, 0.9213, 0.8233], ["O", 0.3938, 0.4432, 0.4569], ["Ta", 0.7686, 0.2335, 0.7451], ["O", 0.6831, 0.9307, 0.6567], ["N", 0.4024, 0.0745, 0.7923], ["O", 0.9518, 0.2569, 0.9572], ["Ta", 0.0985, 0.6007, 0.9344], ["N", 0.519, 0.2324, 0.9417], ["O", 0.1414, 0.724, 0.6508], ["O", 0.2402, 0.2858, 0.492], ["O", 0.0841, 0.5, 0.6246]]}, "structure_after_r2scan": {"lattice_angstrom": [[11.361, 0.0, 0.0], [0.0, 11.361, 0.0], [0.0, 0.0, 32.659]], "sites_fractional": [["Ge", 0.0115, 0.0135, 0.4268], ["Ge", 0.2148, 0.2259, 0.438], ["Ge", 0.9148, 0.4871, 0.4472], ["Ge", 0.2727, 0.7725, 0.4266], ["Ge", 0.5127, 0.9551, 0.426], ["Ge", 0.7718, 0.2473, 0.4409], ["Ge", 0.4999, 0.5105, 0.4278], ["Ge", 0.7078, 0.6494, 0.4721], ["Ge", 0.1073, 0.3859, 0.3967], ["Ge", 0.3799, 0.1202, 0.3961], ["Ge", 0.1286, 0.8809, 0.3863], ["Ge", 0.3733, 0.6234, 0.3847], ["Ge", 0.6356, 0.3712, 0.3953], ["Ge", 0.8699, 0.1232, 0.3881], ["Ge", 0.6599, 0.8362, 0.3874], ["Ge", 0.8314, 0.6552, 0.3989], ["Ge", 0.0005, 0.2548, 0.3485], ["Ge", 0.2579, 0.0062, 0.3466], ["Ge", 0.9932, 0.7446, 0.3505], ["Ge", 0.2404, 0.4915, 0.3478], ["Ge", 0.5021, 0.2501, 0.3508], ["Ge", 0.745, 0.9959, 0.3465], ["Ge", 0.5026, 0.7526, 0.3452], ["Ge", 0.7502, 0.5041, 0.3497], ["Ge", 0.125, 0.125, 0.3044], ["Ge", 0.375, 0.375, 0.3044], ["Ge", 0.125, 0.625, 0.3044], ["Ge", 0.375, 0.875, 0.3044], ["Ge", 0.625, 0.125, 0.3044], ["Ge", 0.875, 0.375, 0.3044], ["Ge", 0.625, 0.625, 0.3044], ["Ge", 0.875, 0.875, 0.3044], ["Ge", 0.0, 0.0, 0.2609], ["Ge", 0.25, 0.25, 0.2609], ["Ge", 0.0, 0.5, 0.2609], ["Ge", 0.25, 0.75, 0.2609], ["Ge", 0.5, 0.0, 0.2609], ["Ge", 0.75, 0.25, 0.2609], ["Ge", 0.5, 0.5, 0.2609], ["Ge", 0.75, 0.75, 0.2609], ["Ge", 0.125, 0.375, 0.2174], ["Ge", 0.375, 0.125, 0.2174], ["Ge", 0.125, 0.875, 0.2174], ["Ge", 0.375, 0.625, 0.2174], ["Ge", 0.625, 0.375, 0.2174], ["Ge", 0.875, 0.125, 0.2174], ["Ge", 0.625, 0.875, 0.2174], ["Ge", 0.875, 0.625, 0.2174], ["Ge", 0.0, 0.25, 0.1739], ["Ge", 0.25, 0.0, 0.1739], ["Ge", 0.0, 0.75, 0.1739], ["Ge", 0.25, 0.5, 0.1739], ["Ge", 0.5, 0.25, 0.1739], ["Ge", 0.75, 0.0, 0.1739], ["Ge", 0.5, 0.75, 0.1739], ["Ge", 0.75, 0.5, 0.1739], ["Ge", 0.125, 0.125, 0.1304], ["Ge", 0.375, 0.375, 0.1304], ["Ge", 0.125, 0.625, 0.1304], ["Ge", 0.375, 0.875, 0.1304], ["Ge", 0.625, 0.125, 0.1304], ["Ge", 0.875, 0.375, 0.1304], ["Ge", 0.625, 0.625, 0.1304], ["Ge", 0.875, 0.875, 0.1304], ["Ge", 0.0013, 0.0009, 0.089], ["Ge", 0.2515, 0.2485, 0.0847], ["Ge", 0.0019, 0.4967, 0.0841], ["Ge", 0.2501, 0.7494, 0.0875], ["Ge", 0.4994, 0.0012, 0.0862], ["Ge", 0.7503, 0.252, 0.086], ["Ge", 0.5025, 0.4948, 0.0874], ["Ge", 0.756, 0.7457, 0.0894], ["Ge", 0.1294, 0.3728, 0.0382], ["Ge", 0.3789, 0.1243, 0.0386], ["Ge", 0.1224, 0.8749, 0.0457], ["Ge", 0.3769, 0.6225, 0.0465], ["Ge", 0.6236, 0.3718, 0.0404], ["Ge", 0.8809, 0.1265, 0.0456], ["Ge", 0.6355, 0.875, 0.0488], ["Ge", 0.8707, 0.6234, 0.0418], ["Ge", 0.0247, 0.2166, 0.9994], ["Ge", 0.2301, 0.0076, 0.9997], ["Ge", 0.9705, 0.7806, 0.0046], ["Ge", 0.2776, 0.4891, 0.9996], ["Ge", 0.4829, 0.2692, 0.9939], ["Ge", 0.7695, 0.9869, 0.0056], ["Ge", 0.5275, 0.7323, 0.0106], ["Ge", 0.7208, 0.5241, 0.9987], ["O", 0.1754, 0.0929, 0.7186], ["Zn", 0.4532, 0.1378, 0.7392], ["O", 0.0042, 0.539, 0.6993], ["Zn", 0.4342, 0.4751, 0.8099], ["O", 0.8259, 0.0792, 0.6177], ["O", 0.8835, 0.5838, 0.573], ["N", 0.748, 0.0517, 0.8707], ["O", 0.59, 0.2296, 0.7276], ["O", 0.3946, 0.7923, 0.7605], ["O", 0.9403, 0.7956, 0.7319], ["O", 0.4272, 0.7082, 0.9098], ["Ta", 0.8651, 0.7206, 0.7749], ["Zn", 0.8297, 0.1896, 0.853], ["O", 0.4451, 0.2233, 0.5555], ["O", 0.0556, 0.3081, 0.7476], ["O", 0.3247, 0.2648, 0.737], ["O", 0.2103, 0.8658, 0.7102], ["O", 0.791, 0.374, 0.7221], ["O", 0.0114, 0.4583, 0.9584], ["N", 0.9759, 0.7775, 0.5262], ["Ta", 0.2022, 0.4474, 0.5803], ["Ta", 0.3995, 0.2108, 0.6125], ["Zn", 0.8297, 0.1653, 0.5581], ["Ta", 0.4204, 0.2783, 0.8927], ["O", 0.9386, 0.5332, 0.8939], ["O", 0.5545, 0.6303, 0.6104], ["O", 0.1562, 0.6235, 0.5598], ["O", 0.9074, 0.9848, 0.8096], ["Zn", 0.4572, 0.5081, 0.6327], ["Ta", 0.3696, 0.5495, 0.9033], ["O", 0.7048, 0.0606, 0.9633], ["O", 0.1068, 0.1168, 0.454], ["Ta", 0.7181, 0.9674, 0.5997], ["O", 0.7824, 0.5071, 0.4822], ["O", 0.3144, 0.4606, 0.538], ["O", 0.4314, 0.9942, 0.5323], ["Zn", 0.1055, 0.8691, 0.9268], ["Zn", 0.0495, 0.8172, 0.6895], ["Zn", 0.0857, 0.2254, 0.5164], ["Zn", 0.2237, 0.4118, 0.8458], ["O", 0.5531, 0.4127, 0.5208], ["O", 0.2681, 0.6179, 0.7125], ["O", 0.3308, 0.5623, 0.8487], ["O", 0.4694, 0.2083, 0.4786], ["O", 0.1216, 0.1056, 0.9799], ["N", 0.0868, 0.4598, 0.8167], ["O", 0.3784, 0.7613, 0.5573], ["Zn", 0.5262, 0.98, 0.6746], ["Zn", 0.5425, 0.7081, 0.5547], ["Ta", 0.1514, 0.2517, 0.7042], ["Zn", 0.9536, 0.9599, 0.5174], ["O", 0.1295, 0.2042, 0.818], ["Zn", 0.4094, 0.3681, 0.7031], ["O", 0.7476, 0.2665, 0.9109], ["O", 0.7735, 0.4617, 0.9526], ["O", 0.4627, 0.8355, 0.9769], ["O", 0.0727, 0.9329, 0.8771], ["Ta", 0.0012, 0.5868, 0.8416], ["O", 0.8093, 0.9193, 0.5531], ["N", 0.0428, 0.7395, 0.9574], ["Ta", 0.6515, 0.1303, 0.9144], ["Zn", 0.9386, 0.096, 0.6625], ["O", 0.3292, 0.1433, 0.8795], ["O", 0.1732, 0.9368, 0.7889], ["O", 0.9778, 0.117, 0.5367], ["O", 0.738, 0.6217, 0.6654], ["O", 0.2868, 0.5497, 0.6227], ["N", 0.3925, 0.0026, 0.7058], ["O", 0.4893, 0.0711, 0.6215], ["O", 0.8514, 0.2536, 0.7936], ["O", 0.5868, 0.0, 0.4718], ["Ta", 0.838, 0.5097, 0.6956], ["O", 0.062, 0.9713, 0.6581], ["Ta", 0.4324, 0.0333, 0.8481], ["O", 0.9315, 0.9329, 0.4616], ["O", 0.9395, 0.3133, 0.8668], ["O", 0.0402, 0.2327, 0.6647], ["O", 0.8185, 0.3361, 0.5629], ["O", 0.258, 0.3021, 0.595], ["Ta", 0.8895, 0.3761, 0.9227], ["O", 0.7112, 0.2143, 0.4911], ["O", 0.5202, 0.9843, 0.9108], ["O", 0.2822, 0.3785, 0.9007], ["Ta", 0.2272, 0.9907, 0.6681], ["N", 0.6951, 0.7026, 0.526], ["O", 0.0594, 0.3806, 0.5549], ["O", 0.2888, 0.8933, 0.6244], ["O", 0.5666, 0.9407, 0.8308], ["O", 0.7938, 0.6077, 0.7397], ["O", 0.8608, 0.5761, 0.8125], ["O", 0.0265, 0.5469, 0.4828], ["O", 0.5796, 0.8521, 0.5936], ["Ta", 0.0937, 0.672, 0.5102], ["O", 0.6603, 0.0885, 0.5602], ["O", 0.4956, 0.4469, 0.8975], ["O", 0.6162, 0.6315, 0.9817], ["Ta", 0.5465, 0.1043, 0.5144], ["Zn", 0.4234, 0.9259, 0.5888], ["Ta", 0.0144, 0.308, 0.8049], ["Ta", 0.4069, 0.8708, 0.9235], ["O", 0.4661, 0.3326, 0.6413], ["O", 0.3913, 0.8639, 0.4495], ["O", 0.2603, 0.9304, 0.9502], ["O", 0.5543, 0.6141, 0.4641], ["O", 0.224, 0.3984, 0.683], ["N", 0.2479, 0.5647, 0.9509], ["N", 0.0072, 0.744, 0.8141], ["O", 0.7881, 0.7907, 0.6121], ["Zn", 0.2521, 0.7284, 0.6021], ["Ta", 0.8311, 0.7434, 0.5565], ["O", 0.3888, 0.3908, 0.9824], ["O", 0.3763, 0.3304, 0.8277], ["O", 0.9032, 0.3293, 0.4561], ["O", 0.696, 0.0868, 0.7796], ["O", 0.8723, 0.8882, 0.9834], ["Zn", 0.29, 0.209, 0.7951], ["Ta", 0.4107, 0.3523, 0.5065], ["O", 0.8517, 0.4284, 0.6423], ["O", 0.4875, 0.5717, 0.7704], ["O", 0.4743, 0.5169, 0.6917], ["O", 0.5257, 0.7449, 0.6884], ["O", 0.7463, 0.813, 0.7968], ["O", 0.2148, 0.749, 0.4788], ["Ta", 0.4285, 0.6492, 0.7259], ["Ta", 0.313, 0.9304, 0.7535], ["Ta", 0.6385, 0.7378, 0.6447], ["O", 0.3431, 0.9042, 0.8687], ["O", 0.8278, 0.127, 0.7068], ["Ta", 0.7255, 0.974, 0.8183], ["O", 0.1281, 0.6445, 0.8812], ["Ta", 0.9242, 0.4369, 0.5913], ["O", 0.5422, 0.1779, 0.8636], ["Ta", 0.1548, 0.5554, 0.6724], ["Zn", 0.7173, 0.3797, 0.5159], ["Zn", 0.3706, 0.8446, 0.5076], ["O", 0.2757, 0.1446, 0.6481], ["Ta", 0.0459, 0.9074, 0.8229], ["O", 0.3916, 0.4272, 0.4553], ["Ta", 0.7492, 0.2159, 0.7425], ["O", 0.6709, 0.9153, 0.6583], ["N", 0.3815, 0.0606, 0.7922], ["O", 0.9444, 0.2475, 0.9541], ["Ta", 0.083, 0.5922, 0.9337], ["N", 0.5071, 0.2211, 0.9413], ["O", 0.1266, 0.7061, 0.6492], ["O", 0.235, 0.2697, 0.4911], ["O", 0.0727, 0.4785, 0.6229]]}, "definitions": "The barrier for holes is the channel's valence edge less the insulator's, and that for electrons is the insulator's conduction edge less the channel's. By our own rule, the glass's valence edge passes over one filled level for every 20 anions, which in oxides usually puts it 0.2 to 0.7 eV under the highest, and with nitrogen can put it further. Its conduction edge passes over up to as many empty levels that are spread over fewer than ten atoms.", "run_times": ["r²SCAN and HSE06 on the channel's crystal in our DFT code (8 atoms): 44 s on 16 vCPUs (Intel Xeon).", "melt, quench and vibrations of the glass with PET-MAD, 6 runs (107 atoms): 2,557 to 2,796 s each on 4 vCPUs (AMD EPYC).", "r²SCAN relaxation of the glass in our DFT code, 6 runs (107 atoms): 301 to 805 s each on 16 vCPUs (AMD EPYC, Intel Xeon).", "levels of the glass in our DFT code, once with HSE06 and twice with dielectric-dependent PBE0, 6 runs (107 atoms): 282 to 691 s each on 16 vCPUs (AMD EPYC, Intel Xeon).", "melt and quench of the insulator on the channel with PET-MAD, 10 runs (235 atoms): 1,018 to 1,513 s each on 16 vCPUs (AMD EPYC).", "r²SCAN relaxation of the stack in our DFT code, 10 runs (235 atoms): 242 to 558 s each on 16 vCPUs (AMD EPYC, Intel Xeon)."]}